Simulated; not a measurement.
{"formula": "MnNiRuSn", "space_group": "F-43m", "property": "optical response and colour of a metal", "method": {"name": "r²SCAN", "program": "dft", "known_error": "In our tests on 21 metals, its reflectance near 633 nm missed the measured one by 4 percentage points in the median, but by 19 to 28 in copper, TiN and AuAl₂, and in an earlier test by 38 in VN."}, "notes": ["The spectrum is that of independent particles, without local fields or spin–orbit coupling. The free electrons' damping isn't calculated, but taken as 0.1 eV. The transitions between bands are smeared by 0.1 eV, and their lifetimes, which would smooth peaks and dips, are left out.", "A reflectance is a flat surface's at normal incidence, and the colour is that of its mirror reflection in daylight. They and ε are means over polarisations. The film is free-standing and has that mean ε, and the sunlight is AM1.5G. The sphere is far smaller than the wavelength, and a value for a range is a mean over photon energy. The dip is the lowest clear local minimum from 390 to 750 nm, and its place is only rough.", "These are the figures of the magnetic order that is given, and can change much with that order. The plasma energy and colour can be far off if the moments are false.", "The lowest plasmon is taken as the first energy at which ε₁ rises through zero with an ε₂ under 2, or under 5 if that zero is sharp. The strongest peak of energy loss can lie far higher. Over 8 eV ε₁ often grazes zero, so the plasmon can be many eV wide, and another zero could have counted. Its energy hasn't been tested against measurement.", "The remaining notes are on the crystal's structure and ground state.", "r²SCAN can give a metal moments that are too large, or that the real one lacks, and can choose the wrong order."], "values": {"unscreened_plasma_energy_of_free_electrons_eV": 4.68, "lowest_plasmon_eV": 14.28, "interband_onset_eV": null, "reflectance_percent": {"450 nm": 45, "550 nm": 48, "633 nm": 51, "650 nm": 51}, "permittivity_at_633_nm": {"ε1": 2.9, "ε2": 19}, "dip_in_reflectance": {"wavelength_nm": 420, "reflectance_percent": 40}, "interband_ε2": {"0.5 eV": 27, "0.75 eV": 13, "1 eV": 12, "1.25 eV": 16, "1.5 eV": 19, "2 eV": 18, "3 eV": 12, "5 eV": 7.5}, "colour_CIELAB": {"L*": 75, "a*": 0, "b*": 4, "C*": 4}, "sunlight_absorbed_by_an_opaque_piece_percent": 49, "daylight_through_a_10_nm_film_percent": 27, "absorption_of_a_small_sphere_in_water_um2_per_um3": {"400 to 700 nm": 14, "700 to 1350 nm": 6.5}, "mean_interband_ε2_from_800_to_2500_nm": 16}, "structure": {"cell": {"a": 6.149}, "sites": [["Mn", "4a", 0, 0, 0], ["Ni", "4c", 0.25, 0.25, 0.25], ["Ru", "4d", 0.75, 0.75, 0.75], ["Sn", "4b", 0.5, 0.5, 0.5]], "relaxed_in": "r²SCAN", "starting_structure": "a calculated one from the Open Quantum Materials Database"}, "ground_state": {"method": "r²SCAN", "program": "dft", "energy_above_hull_meV_per_atom": 23, "magnetic_order": "ferromagnetic"}, "notes_on_the_results": {"notes": ["The mean ε₁ first rises through zero at 1.03 eV, but with an ε₂ of 14 that is too damped to count as a plasmon. The lowest zero that is sharp, or has little loss, is the plasmon at 14.28 eV.", "Up to 8 eV, the mean ε₂ of the transitions between bands has local peaks of 21 at 1.7 eV and 16 at 3.9 eV. It is already over 1 at 0.3 eV, the lowest energy that is looked at, so no onset is given. A clear window, in which it stays under 1 just above the plasmon, is looked for only where the plasmon lies under 5 eV.", "Between 0.5 and 5 eV, a small sphere of it in water absorbs with its most prominent peak at 2.88 eV, where its cross-section for each volume is 20 μm² per μm³ and ε is 3.0 + 12i. By 5 eV that cross-section has risen further, to 63. The sphere's plasmon needs ε₁ near −3.5 and a small ε₂."]}, "run_times": {"this_property": ["r²SCAN single point with independent-particle optics (4 atoms, 15×15×15 k-mesh, 70 bands, k·p interpolation between the k-points, spin-polarised): 1.7 min on 4 vCPUs (AMD EPYC)."]}}